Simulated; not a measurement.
{"formula": "Rb2Mn2(SO4)3", "space_group": "P2_13", "property": "band gap and magnetic moments under pressure", "method": {"name": "r²SCAN+U (U = 1.7 eV on Mn), from cells of slightly less and more volume with the shape and atoms relaxed, at 0 K", "program": "dft", "known_error": "In our tests of r²SCAN on nine mostly stiff crystals without moments, the gap's dE/d ln V was on average 1.0 eV from the measured one and its dE/dP 7 meV per GPa, though a soft crystal's error per GPa can be many times that, and those tests say nothing of a magnet's slopes."}, "notes": ["The remaining notes are on the crystal's structure and ground state.", "In our tests on oxides of divalent Mn or Ni, the gap in r²SCAN with a U was mostly too narrow, by up to 1.8 eV.", "r²SCAN+U can choose the wrong magnetic order, or give one to a crystal that really has none."], "caution": "Some of these results are doubtful; see the notes after them.", "structure": {"cell": {"a": 10.23}, "sites": [["Rb", "4a", 0.0497, 0.0497, 0.0497], ["Rb", "4a", 0.816, 0.816, 0.816], ["Mn", "4a", 0.3346, 0.3346, 0.3346], ["Mn", "4a", 0.5945, 0.5945, 0.5945], ["S", "12b", 0.0173, 0.2184, 0.3764], ["O", "12b", 0.0014, 0.0572, 0.7425], ["O", "12b", 0.0003, 0.081, 0.3335], ["O", "12b", 0.0364, 0.8055, 0.2255], ["O", "12b", 0.0988, 0.8439, 0.7467]], "relaxed_in": "r²SCAN+U (U = 1.7 eV on Mn)", "starting_structure": "a measured one from the Crystallography Open Database"}, "values": {"gap_slope_with_pressure_meV_per_GPa": -3.6, "gap_slope_with_log_volume_eV": 0.18, "least_direct_gap_slope_with_log_volume_eV": 0.12, "log_moment_slope_with_log_volume": 0.02, "hydrostatic_bulk_modulus_GPa": 50.3}, "ground_state": {"method": "r²SCAN+U", "program": "dft", "energy_above_hull_meV_per_atom": 0, "band_gap_eV": 5.17, "magnetic_order": "antiferromagnetic", "kind_of_order_is_decided_in_this_method": false}, "notes_on_the_results": {"notes": ["With 2% less and more volume (steps of 0.02 in ln V), and the shape and atoms relaxed, in the same magnetic order, the pressure changes by +1.04 and −0.97 GPa, which is a bulk modulus of 50.3 GPa.", "The r²SCAN+U gap changes by −3 meV when squeezed and by +4 meV when stretched, so dE/d ln V is 0.18 eV and dE/dP is −3.6 meV per GPa.", "The least direct gap changes by −2 meV when squeezed and by +3 meV when stretched, so its dE/d ln V is 0.12 eV and its dE/dP is −2.5 meV per GPa.", "The integral of the spin density's size, which is 0.52 μB per atom, changes by −0.04% when squeezed and by +0.04% when stretched, so d ln m/d ln V is 0.02.", "A slope of under 1 eV in the volume is within the method's error, so even its sign is unsure.", "The remaining notes are on the crystal's structure and ground state.", "The magnetic order is undecided, since the lowest states are too close to rank with confidence."]}, "run_times": {"this_property": ["r²SCAN+U relaxation in a fixed cell, 6 runs (76 atoms, 54 k-points, spin-polarised): from 3.0 min (4 steps) to 11 min (5 steps) on 16 vCPUs, summing to 35 min.", "r²SCAN+U single point with band energies, 3 runs (76 atoms, 54 k-points, spin-polarised): from 5.3 min (bands at 80 k-points) to 8.7 min (bands at 82 k-points) on 16 vCPUs (Intel Xeon), summing to 22 min.", "Together these used 15 vCPU-hours."]}}